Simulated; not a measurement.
{"material": "amorphous Hf₅₂Y₃₇Ti₁₁ oxide", "family": "amorphous high-κ oxides", "design": {"base": "Hf", "second": "Ti", "second_percent": 11, "third": "Y", "third_percent": 37, "fourth": null, "fourth_percent": 0, "nitrogen": 0}, "nominal_atomic_percent": {"Hf": 18.47, "O": 64.48, "Ti": 3.91, "Y": 13.14}, "method": "One cell of this glass, which learned potentials quenched from the melt and DFT then relaxed. One cell's values scatter about the glass's. Springs kept the hot anions from pairing. So fast a quench leaves more disorder than a real glass has, and the composition may really crystallise or unmix. VASP then calculated the cells in r²SCAN+rVV10 at one k-point, without spin. A cell counts as relaxed if no force is over 0.15 eV/Å. A learned potential proposes how the ions follow a strain or a field, and directions in which it slides are pinned. That can leave one cell's modulus a fifth too high. The moduli are Voigt's averages, an upper bound. Neighbours are counted within 1.32 times the cation's usual distance to its three nearest anions, and their means are over the cations. The mean bond length averages each kind of bond's median. The formation energy is from the elements' crystals and molecules, whose runs had their own cutoff and k-meshes, with no correction. The electrons' responses are plain r²SCAN's. The spectrum is of independent electrons on a finer mesh, with the empty bands raised by HSE06's shift. Tauc's line is fitted where α is 30,000 to 200,000 per cm, and no gap is given where it ends well below the cells' lowest transitions. The index is at 633 nm, from ε∞ in a finite field, with that spectrum's dispersion.", "check_against_measurements": {"summary": "Against measurements on dense films and bulk glasses of oxides and oxynitrides, this method's mean error, and its root-mean-square error in a change, were: density 1% low and 5% (45 cases); Young's modulus 18% low and 21% (29 cases); index 1% high and 3% (34 cases); dielectric constant κ 3% low and 37% (76 cases); Tauc gap 13% low and 23% (31 cases, and 1 with no value). Over amorphous materials of all sorts, they were 1% high and 2% for 50 bond lengths, and 1% high and 13% for 53 coordination numbers. No formation energy or thermal conductivity was compared.", "properties": {"density": {"bar": "met", "least_change_taken_as_resolved": "12%"}, "Young's modulus": {"bar": "missed, with an error in a change of 21% (23% among films), against a bar of 11% and 64% for predicting no change", "least_change_taken_as_resolved": "26%"}, "refractive index": {"bar": "missed, with an error in a change of 4.1% among films, against a bar of 3.5% and 19% for predicting no change", "least_change_taken_as_resolved": "7%"}, "dielectric constant κ": {"bar": "missed, with an error in a change of 37% (45% among films), against a bar of 15% and 90% for predicting no change", "least_change_taken_as_resolved": "57%"}, "Tauc gap": {"bar": "missed, with an error in a change of 23%, against a bar of 9% and 39% for predicting no change", "least_change_taken_as_resolved": "26%"}, "mean bond length": {"bar": "missed, with an error in a change of 2.7% among films, against a bar of 2% and 22% for predicting no change", "least_change_taken_as_resolved": "4%"}, "mean coordination number": {"bar": "missed, with an error in a change of 13% (15% among films), against a bar of 10% and 69% for predicting no change", "least_change_taken_as_resolved": "17%"}}}, "atoms_in_the_cell": {"Hf": 19, "O": 67, "Ti": 4, "Y": 14}, "density_g_per_cm3": 7.523, "youngs_modulus_gpa": 167.039, "mean_coordination": 6.595, "mean_bond_length_angstrom": 2.184, "formation_energy_ev_per_atom": -3.769, "static_dielectric_constant": 20.29, "refractive_index": 2.102, "tauc_gap_ev": 4.52, "bulk_modulus_gpa": 147.864, "shear_modulus_gpa": 63.672, "electronic_dielectric_constant": 4.281, "hse06_gap_between_levels_at_gamma_ev": 4.417, "failures": [], "structure_from_the_learned_potential": {"cubic_cell_side_angstrom": 10.929, "positions_angstrom": {"Hf": [[3.964, 1.758, 4.82], [6.341, 1.048, 6.975], [10.843, 0.507, 0.449], [1.253, 8.576, 9.725], [4.096, 10.573, 9.924], [0.902, 5.876, 0.961], [9.16, 10.867, 5.737], [7.194, 1.731, 10.025], [4.721, 3.843, 7.589], [4.344, 7.047, 5.561], [6.476, 7.01, 3.122], [6.275, 10.031, 4.233], [2.855, 10.796, 1.857], [1.179, 0.319, 4.468], [6.383, 9.091, 0.396], [9.245, 6.993, 10.035], [2.682, 3.101, 10.712], [9.661, 5.49, 3.744], [3.593, 9.818, 6.851]], "O": [[8.126, 1.797, 6.077], [10.778, 9.742, 4.703], [1.614, 3.844, 1.734], [10.876, 7.538, 8.545], [4.868, 8.397, 3.847], [6.785, 4.465, 7.081], [6.212, 4.973, 2.529], [3.163, 0.103, 3.811], [4.882, 0.069, 5.67], [2.161, 0.308, 6.253], [8.246, 10.729, 3.949], [9.85, 5.3, 0.431], [1.238, 4.689, 10.257], [3.092, 2.838, 6.416], [9.443, 5.396, 8.661], [7.053, 2.43, 1.041], [5.951, 6.087, 4.871], [0.891, 5.929, 6.022], [6.057, 0.093, 10.698], [2.634, 9.77, 8.644], [5.298, 7.369, 1.434], [10.363, 1.401, 4.603], [2.551, 7.074, 9.378], [3.344, 1.412, 9.557], [5.889, 1.19, 3.481], [5.098, 8.365, 6.803], [4.258, 9.688, 0.995], [4.217, 4.231, 0.387], [5.067, 10.653, 8.133], [7.884, 3.672, 9.775], [7.407, 6.18, 10.514], [7.424, 8.298, 4.461], [2.67, 8.329, 5.915], [3.656, 5.426, 6.569], [6.959, 9.223, 2.285], [8.918, 5.011, 5.577], [1.747, 10.209, 0.228], [0.898, 1.993, 10.192], [8.396, 6.599, 2.478], [0.358, 3.496, 7.725], [10.17, 2.394, 1.52], [0.054, 7.616, 0.224], [7.748, 7.01, 8.011], [8.066, 8.756, 10.216], [7.624, 0.306, 8.497], [9.253, 1.33, 10.08], [0.975, 0.737, 2.347], [1.948, 2.295, 4.169], [9.432, 10.626, 1.582], [3.451, 1.68, 1.23], [8.444, 3.746, 3.282], [10.689, 10.1, 9.73], [9.876, 7.326, 4.64], [3.084, 6.502, 3.884], [0.106, 3.943, 4.103], [2.745, 6.75, 1.118], [10.382, 0.911, 7.342], [5.233, 8.498, 9.759], [0.442, 6.226, 2.866], [2.166, 8.875, 2.806], [4.27, 3.549, 3.939], [5.511, 2.608, 6.001], [5.41, 5.277, 8.927], [3.054, 3.805, 8.782], [7.163, 10.273, 6.124], [5.857, 2.31, 8.585], [9.227, 9.473, 7.338]], "Ti": [[7.281, 5.227, 8.653], [3.531, 7.736, 2.464], [9.505, 10.848, 8.602], [0.631, 2.735, 2.736]], "Y": [[7.825, 4.631, 1.084], [8.365, 1.506, 2.616], [1.65, 5.503, 8.093], [2.331, 4.474, 4.814], [1.114, 7.679, 4.525], [9.58, 6.874, 6.783], [1.777, 1.792, 7.96], [4.424, 6.41, 10.497], [5.077, 3.026, 1.997], [6.759, 4.078, 4.828], [6.822, 8.965, 8.088], [9.95, 3.101, 6.029], [10.216, 3.56, 9.813], [9.096, 8.87, 3.025]]}}, "structure_relaxed_by_dft": {"cubic_cell_side_angstrom": 10.92, "positions_angstrom": {"Hf": [[3.954, 1.763, 4.806], [6.338, 1.06, 6.959], [10.837, 0.502, 0.446], [1.25, 8.568, 9.727], [4.11, 10.553, 9.905], [0.902, 5.861, 0.963], [9.157, 10.853, 5.727], [7.193, 1.726, 10.014], [4.714, 3.839, 7.583], [4.335, 7.041, 5.555], [6.473, 7.008, 3.122], [6.261, 10.022, 4.238], [2.857, 10.783, 1.849], [1.183, 0.304, 4.451], [6.384, 9.068, 0.399], [9.249, 6.992, 10.025], [2.684, 3.091, 10.699], [9.652, 5.482, 3.737], [3.588, 9.813, 6.84]], "O": [[8.107, 1.811, 6.049], [10.757, 9.728, 4.7], [1.61, 3.848, 1.737], [10.853, 7.536, 8.554], [4.867, 8.39, 3.85], [6.777, 4.463, 7.082], [6.21, 4.979, 2.534], [3.172, 0.1, 3.803], [4.871, 0.079, 5.671], [2.152, 0.308, 6.239], [8.233, 10.717, 3.943], [9.847, 5.298, 0.437], [1.241, 4.683, 10.253], [3.083, 2.836, 6.411], [9.424, 5.39, 8.66], [7.041, 2.425, 1.037], [5.946, 6.087, 4.869], [0.882, 5.922, 6.016], [6.08, 0.076, 10.682], [2.633, 9.756, 8.639], [5.291, 7.366, 1.427], [10.358, 1.388, 4.602], [2.546, 7.065, 9.37], [3.34, 1.401, 9.552], [5.883, 1.199, 3.495], [5.104, 8.372, 6.776], [4.268, 9.686, 0.986], [4.203, 4.243, 0.391], [5.067, 10.647, 8.118], [7.882, 3.664, 9.768], [7.393, 6.183, 10.509], [7.428, 8.289, 4.472], [2.666, 8.32, 5.906], [3.651, 5.422, 6.567], [6.939, 9.203, 2.297], [8.906, 5.003, 5.568], [1.736, 10.179, 0.237], [0.903, 1.99, 10.206], [8.392, 6.596, 2.475], [0.354, 3.488, 7.732], [10.163, 2.391, 1.513], [0.053, 7.614, 0.235], [7.745, 7.007, 8.012], [8.077, 8.753, 10.205], [7.623, 0.321, 8.475], [9.248, 1.32, 10.077], [0.98, 0.736, 2.336], [1.942, 2.28, 4.173], [9.424, 10.612, 1.58], [3.452, 1.685, 1.238], [8.44, 3.744, 3.269], [10.691, 10.097, 9.713], [9.869, 7.313, 4.629], [3.085, 6.501, 3.873], [0.1, 3.932, 4.094], [2.73, 6.765, 1.114], [10.351, 0.915, 7.33], [5.233, 8.498, 9.74], [0.454, 6.201, 2.876], [2.165, 8.884, 2.811], [4.248, 3.565, 3.933], [5.494, 2.62, 5.992], [5.4, 5.258, 8.924], [3.044, 3.786, 8.776], [7.156, 10.273, 6.117], [5.847, 2.308, 8.58], [9.222, 9.457, 7.322]], "Ti": [[7.28, 5.224, 8.654], [3.528, 7.736, 2.456], [9.494, 10.83, 8.594], [0.63, 2.727, 2.729]], "Y": [[7.819, 4.628, 1.081], [8.356, 1.509, 2.619], [1.657, 5.488, 8.086], [2.321, 4.466, 4.8], [1.11, 7.672, 4.519], [9.565, 6.873, 6.777], [1.773, 1.782, 7.957], [4.419, 6.402, 10.478], [5.071, 3.046, 1.999], [6.766, 4.075, 4.839], [6.815, 8.962, 8.069], [9.945, 3.096, 6.027], [10.211, 3.554, 9.81], [9.09, 8.861, 3.027]]}}, "run_times": ["melt and quench on the learned potential PET-MAD-S 1.6 (with VASP's single points, to correct its pressure), 6 runs (96 to 104 atoms): 5,627 to 7,060 s each on 4 vCPUs (AMD EPYC).", "r²SCAN+rVV10 relaxation in VASP, 6 runs (96 to 104 atoms): 358 to 845 s each on 16 vCPUs (AMD EPYC, Intel Xeon).", "r²SCAN response to a field in VASP, 4 runs (96 to 104 atoms): 950 to 2,027 s each on 16 vCPUs (AMD EPYC, Intel Xeon).", "r²SCAN+rVV10 force constants in VASP, 4 runs (96 to 104 atoms): 537 to 945 s each on 16 vCPUs (AMD EPYC).", "r²SCAN+rVV10 elastic constants in VASP, 6 runs (96 to 104 atoms): 894 to 3,186 s each on 16 vCPUs (AMD EPYC, Intel Xeon).", "HSE06 levels in VASP, 4 runs (96 to 104 atoms): 209 to 421 s each on 16 vCPUs (AMD EPYC).", "r²SCAN optical spectrum in VASP, 4 runs (96 to 104 atoms): 659 to 1,047 s each on 16 vCPUs (AMD EPYC, Intel Xeon)."]}